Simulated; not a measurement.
{"formula": "Hf3Ru4Sn", "space_group": "Pmmm", "property": "electric field gradients and quadrupole couplings", "method": {"name": "r²SCAN", "program": "dft", "known_error": "In our tests on 74 crystals, 83 quadrupole couplings of various elements lay typically 10% from the measured ones, and within 25% four times in five, though small ones can be far off."}, "notes": ["The gradients are for atoms at rest. Vzz is the tensor's principal value of largest size. A coupling is the size of eQVzz/h, for the isotope's tabulated quadrupole moment Q (Stone, IAEA, INDC(NDS)-0833, 2021). A site's number counts its element's sites in the structure's order.", "Spin–orbit coupling is left out, which can move the gradients at and beside Hf and Sn. In our tests it moved some heavy elements' by next to nothing, and Bi's in Bi₂Se₃ by over half."], "caution": "Some of these results are doubtful; see the notes after them.", "values": {"sites": {"Hf1": {"Vzz_1e21_V_per_m2": -3.8, "asymmetry": 0.83, "Vzz_axis": "along c", "isotope": "177Hf", "quadrupole_coupling_size_MHz": 309, "highest_NQR_line_MHz": 61.5}, "Hf2": {"Vzz_1e21_V_per_m2": -5.39, "asymmetry": 0.01, "Vzz_axis": "along a", "isotope": "177Hf", "quadrupole_coupling_size_MHz": 439, "highest_NQR_line_MHz": 94.0}, "Ru1": {"Vzz_1e21_V_per_m2": -0.62, "asymmetry": 0.86, "isotope": "101Ru", "quadrupole_coupling_size_MHz": 6.88, "highest_NQR_line_MHz": 1.86}, "Ru2": {"Vzz_1e21_V_per_m2": -2.55, "asymmetry": 0.96, "isotope": "101Ru", "quadrupole_coupling_size_MHz": 28.4, "highest_NQR_line_MHz": 7.55}, "Ru3": {"Vzz_1e21_V_per_m2": -1.37, "asymmetry": 0.97, "isotope": "101Ru", "quadrupole_coupling_size_MHz": 15.2, "highest_NQR_line_MHz": 4.04}, "Sn": {"Vzz_1e21_V_per_m2": 9.24, "asymmetry": 0.39}}}, "structure": {"cell": {"a": 3.25, "b": 4.521, "c": 9.098}, "sites": [["Hf", "1a", 0, 0, 0], ["Hf", "2r", 0, 0.5, 0.254], ["Ru", "1f", 0.5, 0.5, 0], ["Ru", "1h", 0.5, 0.5, 0.5], ["Ru", "2s", 0.5, 0, 0.2485], ["Sn", "1c", 0, 0, 0.5]], "relaxed_in": "r²SCAN", "starting_structure": "a calculated one from the Alexandria database"}, "ground_state": {"method": "r²SCAN", "program": "dft", "energy_above_hull_meV_per_atom": 37, "magnetic_order": "none"}, "notes_on_the_results": {"notes": ["At Ru1, Ru2, Ru3 and Sn, a coarser mesh of k-points may change the gradient by up to a quarter, or by 0.04 × 10²¹ V/m² where it is small.", "Where the asymmetry is near 1, Vzz's sign and axis say little."]}, "run_times": {"this_property": ["r²SCAN single point with electric field gradients, 2 runs (8 atoms): 18 s (1,400 k-points) and 30 s (2,808 k-points) on 16 vCPUs (AMD EPYC)."]}}